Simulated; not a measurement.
{"formula": "HfTiN2", "space_group": "P4/mmm", "property": "plasma frequency and Fermi velocity", "method": {"name": "r²SCAN", "program": "The DFT code and BoltzTraP2 26.3.1", "known_error": "In our tests on 28 metals, its plasma frequencies missed the measured ones by 13% in the median and were mostly too high, most of all in the magnets Fe and FeSn, at 1.7 and 2.6 times the measured."}, "notes": ["BoltzTraP2 interpolated the bands from 396 irreducible k-points. The sums over the Fermi surface are at 300 K, without spin–orbit coupling. The plasma frequency is Drude's, unscreened. All electrons are taken to have one mean free path λ, which isn't calculated. Correlations that make electrons heavier are left out."], "values": {"plasma_frequency_eV": 7.82, "rms_fermi_velocity_1e5_m_per_s": 7.93, "resistivity_times_mean_free_path_1e-16_ohm_m2": 6.53, "lowest_plasma_frequency_eV": 7.81, "highest_plasma_frequency_eV": 7.82, "resistivity_times_mean_free_path_along_best_axis_1e-16_ohm_m2": 6.42, "resistivity_times_mean_free_path_along_worst_axis_1e-16_ohm_m2": 6.59}, "structure": {"cell": {"a": 3.116, "c": 4.395}, "sites": [["Hf", "1a", 0, 0, 0], ["Ti", "1d", 0.5, 0.5, 0.5], ["N", "1b", 0, 0, 0.5], ["N", "1c", 0.5, 0.5, 0]], "relaxed_in": "r²SCAN", "starting_structure": "an ordered model of a disordered alloy, made by putting other elements into a structure from the Materials Project or the Crystallography Open Database and relaxing it with the learned potential PET-OMat"}, "ground_state": {"method": "r²SCAN", "program": "dft", "energy_above_hull_meV_per_atom": 46, "magnetic_order": "none"}, "notes_on_the_results": {"notes": ["The plasma frequency is 7.82 eV in the ab plane and 7.81 along c, with a root mean square of 7.82.", "The resistivity times λ is 6.59 × 10⁻¹⁶ Ω m² in the ab plane and 6.42 along c, with a harmonic mean of 6.53.", "The remaining notes are on the crystal's structure and ground state.", "Another structure of this formula, one from Alexandria in space group I4_1/amd, lies 6 meV per atom below the crystal."]}, "run_times": {"this_property": ["r²SCAN single point with band energies, 3 runs (4 atoms, 972 k-points): from 7 s (bands at 168 k-points) to 8 s (bands at 396 k-points) on 4 vCPUs (AMD EPYC), summing to 22 s.", "BoltzTraP2, band interpolation and Boltzmann transport, 2 runs (4 atoms, 4 bands): 9 s (396 irreducible k-points) and 10 s (168 irreducible k-points) on 4 vCPUs (AMD EPYC).", "Together these used 2.7 vCPU-minutes."]}}